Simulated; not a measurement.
{"molecule": "AlS", "what": "The cross section and rate for the ionisation of aluminium monosulfide by electrons, with its polarisability, in the gas", "formula": "AlS", "about": "Each species is calculated as one molecule in vacuum, in its lowest form found. Molecules are chosen to fill series, and some have never been made.", "series": ["The ions of MS, in the gas"], "method": {"structure": "The lowest form found of the neutral, a doublet, from starts that the learned potential OrbMol-v2 proposed. It was relaxed in ωB97X-D3(BJ), in PySCF.", "cross_section": "The binary-encounter-Bethe (BEB) model of Kim and Rudd (Phys. Rev. A 50, 3954), a formula with no fitted constant, on the binding and kinetic energies of Hartree–Fock orbitals from PySCF 2.15.1. Those are in def2-TZVP. The level with the largest share (96%) of the orbital that ωB97X-D3(BJ)'s ion lacks is moved to ωB97M-V's vertical ionisation energy, as is any that lies above that, and the others keep Hartree–Fock's energies, which are often too deep. The rates depend strongly on those levels, so they're rougher than the peak. It's the total over all the ions that a collision gives, but leaves out excitation followed by autoionisation. Orbitals of like energies are listed together. Atoms beyond Ne have that basis uncontracted, and SBKJC core potentials, after Huo and Kim (Chem. Phys. Lett. 319, 576). Ionisation from those cores is left out.", "on_G₀W₀'s_levels": "The same sum, on ωB97X-D3(BJ)'s orbitals in that basis, with their binding energies from PySCF's G₀W₀ (density-fitted, by analytic continuation), and with no level moved. Each estimates a band of the photoelectron spectrum, without spin–orbit coupling, though beyond about 20 eV a real band often breaks up into satellites. Levels that DFT puts deeper than 40 eV only keep DFT's energies, and are marked so. A level's make-up is Löwdin's, in the free atoms' orbitals. Each spin has levels of its own, which only roughly stand for the ion's multiplets.", "dipole_and_polarisability": "ωB97M-V without its VV10 term, in PySCF, with all electrons in x2c-TZVPPall and diffuse functions. The polarisability is the electronic part alone, from the dipole in small static fields."}, "checks_against_measurements": ["On 13 measured peak cross sections of main-group molecules (etchants, CO2 and halides of Si, Ga, Ge and Sn), BEB on Hartree–Fock's levels is off by a mean of 1.54 Å² (20.6%), and it misses the limits that were set beforehand (20% in values, 50% in their differences, and 85% of those with the right sign). Its mean signed error is -9.8%, and its largest is 3.71 Å². Its differences between related molecules are 38% off, and 10 of the 11 that are clearly not zero have the right sign. On those 13, BEB on G₀W₀'s levels is off by 22.7%, and misses the limits too. On 7 more (alcohols, oxides of nitrogen and C2H2), which are too few to judge, the two are off by 12.5% and 20.6%, or 16.1% and 19.5% with a rough value for SiMe4.", "The rates, and the cross sections away from the peak, aren't checked.", "On 240 measured photoelectron bands up to 20 eV, of 50 small closed-shell molecules with no metal (matched in order), G₀W₀ is off by a mean of 0.24 eV (1.6%) and at most 1.0 eV, which passes the limit of 3% that was set beforehand. On 58 measured first bands of closed shells, many with heavy atoms, G₀W₀ is off by a mean of 0.15 eV (1.3%) and at most 0.5 eV, which passes the limit of 3% that was set beforehand. Radicals' aren't checked.", "On 16 measured polarisabilities (of hydrides, halides, three metallocenes and OsO4), ωB97M-V is off by a mean of 0.31 Å³ (3.6%), which passes the limit of 6% that was set beforehand, as do its trends. It had no case like this one, so this counts as unchecked."], "vertical_ionisation_energy_eV": {"ωB97M-V": 9.2, "PBE0-D3(BJ)": 9.26, "r²SCAN-D4": 9.31, "B2GP-PLYP-D3(BJ)": 9.22, "CCSD(T)": 9.33}, "Hartree–Fock_orbitals_[binding_eV,kinetic_eV,electrons]": [[9.5, 15.6, 4, "moved to the ionisation energy"], [10.2, 13.1, 1], [11.3, 13.0, 1], [13.5, 12.0, 1], [23.2, 10.9, 1], [24.3, 11.3, 1]], "BEB_cross_section_Å²": {"10 eV": 0.378, "12 eV": 1.56, "15 eV": 3.31, "20 eV": 5.4, "30 eV": 7.45, "50 eV": 8.3, "70 eV": 7.96, "100 eV": 7.14, "200 eV": 5.04, "500 eV": 2.71, "1000 eV": 1.58}, "its_peak": {"eV": 49, "Å²": 8.3}, "BEB_rate_coefficient_for_Maxwellian_electrons_m³_per_s": {"kT = 2 eV": {"value": 6.8e-16, "with_the_methods'_highest_and_lowest_ionisation_energies": [6.3e-16, 6.8e-16]}, "kT = 3 eV": {"value": 4.3e-15, "with_the_methods'_highest_and_lowest_ionisation_energies": [4.1e-15, 4.3e-15]}, "kT = 5 eV": {"value": 2.1e-14, "with_the_methods'_highest_and_lowest_ionisation_energies": [2.1e-14, 2.1e-14]}, "kT = 10 eV": {"value": 8.3e-14, "with_the_methods'_highest_and_lowest_ionisation_energies": [8.1e-14, 8.3e-14]}}, "on_G₀W₀'s_levels": {"G₀W₀_levels_[binding_eV,kinetic_eV,electrons,make-up]": [[9.4, 15.9, 4, "83% S 3p"], [9.7, 13.4, 1, "39% S 3p, 31% Al 3s"], [11.5, 12.6, 1, "52% S 3p, 37% Al 3s"], [12.7, 11.9, 1, "46% S 3p, 42% Al 3s"], [19.9, 11.1, 1, "77% S 3s"], [20.5, 11.4, 1, "77% S 3s"]], "BEB_cross_section_Å²": {"10 eV": 0.3, "12 eV": 1.46, "15 eV": 3.23, "20 eV": 5.33, "30 eV": 7.54, "50 eV": 8.44, "70 eV": 8.11, "100 eV": 7.27, "200 eV": 5.14, "500 eV": 2.76, "1000 eV": 1.61}, "its_peak": {"eV": 50, "Å²": 8.45}, "BEB_rate_coefficient_for_Maxwellian_electrons_m³_per_s": {"kT = 2 eV": 6.4e-16, "kT = 3 eV": 4.2e-15, "kT = 5 eV": 2.1e-14, "kT = 10 eV": 8.3e-14}, "agreement": "Its first level, at 9.31 eV, is 1% above ωB97M-V's vertical ionisation energy. Its peak is 2% above that on Hartree–Fock's levels, and its rate at kT = 3 eV is 4% below theirs."}, "in_ωB97M-V": {"dipole_moment_D": 4.11, "mean_polarisability_Å³": 9.31}, "atoms_in_ωB97X-D3(BJ)_Å": "Al 0.000 0.000 0.000; S -0.868 0.970 1.548", "run_times": ["ωB97X-D3(BJ) relaxations of a neutral species, with its vibrations, and its single points in four functionals and with spin–orbit coupling, and its ions at that structure, its Hartree–Fock orbitals and its dipole in small fields, in PySCF (2 atoms): 92 s on 4 vCPUs (AMD EPYC).", "ωB97X-D3(BJ) single points of a neutral and its cation, with the neutral's Hartree–Fock orbitals and G0W0 levels, in PySCF (2 atoms): 25 s on 4 vCPUs (Intel Xeon)."]}